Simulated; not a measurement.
{"formula": "KBeP", "space_group": "Pnma", "property": "orbital make-up of the electronic states", "method": {"name": "r²SCAN, with Löwdin's projections of the states", "program": "our DFT code", "known_error": "In our tests on 61 crystals, our DFT code and VASP agreed within 0.05 eV on a centre and 1 point on a share nine times in ten, but another choice of orbitals often changes a share by 10 to 60% of itself, and typically moves a centre by 0.1 eV, or by 0.3 for an early metal's d and 0.7 for a metal's p."}, "notes": ["Our DFT code projects the states on free atoms' orbitals, made orthogonal by Löwdin's method, and our own script averages over energy, so counts and shares are approximate.", "A shell's centre is the mean energy of the middle 80% of its filled states, over all its element's atoms, and its marks are the means around their 10% and 90% points. Its count includes its share of the bonds, so a formally empty shell has one too.", "Energies are from the valence-band top, and states are counted down to −17 eV. A shell may have gaps between its marks, so its centre is a mean and needn't be a level. Weight in a distant band can pull a mark far out, and the centre too.", "The shares of the highest filled and the lowest empty state are means over any states that are degenerate with them. Those within 0.3 eV can differ, since a flatter band nearby can outweigh that state.", "The remaining notes are on the crystal's structure and ground state.", "The gap in r²SCAN is typically 20 to 30% too narrow, by our tests."], "caution": "Some of these results are doubtful; see the notes after them.", "values": {"filled_shells": {"K 3p": {"electrons_per_atom": 6.0, "centre_eV": -14.22, "lower_mark_eV": -14.4, "upper_mark_eV": -14.1}, "P 3p": {"electrons_per_atom": 4.1, "centre_eV": -1.78, "lower_mark_eV": -4.0, "upper_mark_eV": -0.4}}, "shares_within_0.3_eV_of_the_valence_band_top_percent": {"P 3p": 82, "the rest": 18}, "shares_within_0.3_eV_of_the_conduction_band_bottom_percent": {"P 3p": 8, "the rest": 92}, "shares_of_the_highest_filled_state_percent": {"P 3p": 83, "the rest": 17}, "shares_of_the_lowest_empty_state_percent": {"P 3p": 7, "the rest": 93}}, "structure": {"cell": {"a": 6.022, "b": 3.714, "c": 12.156}, "sites": [["K", "4c", 0.0941, 0.25, 0.161], ["Be", "4c", 0.066, 0.25, 0.4651], ["P", "4c", 0.3557, 0.25, 0.892]], "relaxed_in": "r²SCAN", "starting_structure": "a calculated one from the Open Quantum Materials Database"}, "ground_state": {"method": "r²SCAN", "program": "our DFT code", "energy_above_hull_meV_per_atom": 0, "magnetic_order": "none"}, "notes_on_the_results": {"notes": ["The highest energy at which K 3p holds most of the states is −14.03 eV, and the next band begins 3.10 eV above that.", "The rest of the states lies in shells that aren't named, such as most elements' outer s, or in no orbital, as between the atoms. At the conduction-band bottom it is so large that the named shells are a poor description. Most metals' empty p shells aren't projected on, so their neighbours' counts and shares take in part of that weight."]}, "run_times": {"this_property": ["Our DFT code, r²SCAN single point with density of states (12 atoms, 84 k-points, 675-point k-mesh for the density of states): 10 s on 16 vCPUs (Intel Xeon)."]}}